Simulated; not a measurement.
{"fragment": "HCO", "formula": "CHO", "face": "NiSi₂(111)", "about": "Part of a network of reactions for the thermal atomic layer deposition of NiSi2 on itself. The slab was cut from the crystal at rev-vdW-DF2's lattice (a = 5.437 Å), and is 10.9 Å thick, with its lowest 50% of atoms held and Si outermost. In rev-vdW-DF2 it had the lowest surface energy of 18 endings of 9 low-index faces that aren't polar, each in its smallest cell, at chemical potentials midway between those of the film's equilibria with its two neighbouring solids. In rev-vdW-DF2's tests of this slab with Cl, CO and an adatom, a finer k-mesh than the energies' moved an energy of adsorption by up to 0.02 eV (2.5%), a wider cell (where the site was the same) by 0.009 eV (1.1%), and more held layers by 0.01 eV (1.2%), where the percentages are of those energies' mean size.", "method": "Plane-wave PAW DFT. rev-vdW-DF2 made the structures and vibrations, from starts that learned potentials proposed, and r²SCAN+rVV10, optB88-vdW and RPBE are single points on those structures. optB88-vdW is close kin to rev-vdW-DF2, so their agreement shows little, and RPBE has no dispersion, so it binds large fragments too weakly. A star marks what is adsorbed. Each fragment is alone in its cell on a clean face, where a film that grows is crowded and rough. Energies are electronic, with no zero-point energy unless they say so. The slab is Ni36Si72, with its lowest 54 atoms held, in a cell of 1.15 nm² by 27.5 Å, with a dipole correction. Its k-mesh is 2×2 shifted for structures and 3×3 shifted for energies, which are extrapolated from a Gaussian smearing of 0.2 eV. Each energy had a search for lower electronic states. rev-vdW-DF2's also tested for a magnet, and the other methods have spin only where it found one. Free molecules and solids were relaxed in rev-vdW-DF2 too, in cells and meshes of their own, and each method has one cutoff for them and the slab. Atoms count as bonded within 1.22 times the sum of their covalent radii plus 0.1 Å, and hollows of different stacking aren't told apart. Wavenumbers are with the slab held still, so by the reduced mass the stretch of a bond to one of its atoms is too low, by up to about half where that atom is much the lighter.", "search": "The learned potential PET-MAD relaxed 40 starts, which were made by docking it at random sites. It then tried 16 changes to the lowest. Another learned potential relaxed 96 more starts. DFT relaxed 2 of the proposed structures.", "known_errors": ["Against 9 binding energies of H, O and small molecules on Ru, Rh and Ir, derived from measurements, the mean absolute error was 0.33 eV (29% of the mean size) in rev-vdW-DF2, 0.49 (43%) in r²SCAN+rVV10, 0.33 (29%) in optB88-vdW and 0.29 (25%) in RPBE. In rev-vdW-DF2, all of them were too strong. RPBE's error is mostly that of NH₃ and two alkanes, which it binds too weakly or not at all. In rev-vdW-DF2, 7 differences between them of over 0.2 eV (0.61 on average) were 25% off, and 100% had the right sign. So rev-vdW-DF2 missed our pass mark (0.2 eV and 25%, with differences under 50% off and 85% right in sign). Trends between faces are barely tested. No measured case had a halogen, a precursor or a large ligand, or was on Mo or a compound.", "A random 75 early fragments were searched again, about three times as hard and from another seed. In rev-vdW-DF2 that found a state over 0.1 eV lower (3% of a mean formation energy) in 6 of them, by at most 0.8 eV. The larger ones among them had had about 50 to 65 starts on PET-MAD, where later ones have 112."], "first_starts_that_became_something_else_on_PET-MAD": {"CO* + H*": 1}, "formation_energy_eV": {"reaction": "CH4(g) + H2O(g) → HCO* + 2.5 H2(g)", "rev-vdW-DF2": 1.69, "r²SCAN+rVV10": 1.9, "optB88-vdW": 1.6, "RPBE": 2.3, "range": "0.70 eV, 37% of their mean size (0.30 eV without RPBE)", "signs": "agree"}, "in_rev-vdW-DF2": {"bonded": "C to 1 Ni and 1 Si; O to 1 Si", "bonds_to_the_slab_Å": {"C1–Si(s)": [1.92], "C1–Ni(s)": [2.05], "O3–Si(s)": [1.73]}, "own_bonds_Å": {"C1–H2": 1.1, "C1–O3": 1.41}, "bader_charge_e": -1.49, "bader_charges_e": {"C1": -0.27, "H2": 0.05, "O3": -1.27}, "work_function_eV": {"clean": 4.74, "with_it": 4.84}, "d_band_centre_of_the_bonded_atoms_when_clean_eV": -2.67, "largest_move_of_a_slab_atom_Å": 0.17, "poses_and_their_eV_above_it_on_the_structures_mesh": [["C to 1 Ni and 1 Si; O to 1 Si", 0.0], ["C to 1 Si", 0.22]], "structure_Å": "C1 0.00 0.00 1.13; H2 -0.79 -0.15 1.88; O3 1.19 -0.65 1.50; Ni(s) -0.26 -0.56 -0.82; Si(s) -0.09 1.64 0.14; Si(s) 1.73 -1.49 0.08"}, "run_times": ["a search for a fragment's poses with the learned potential PET-MAD (111 atoms): 469 s on 16 vCPUs (AMD EPYC).", "relaxations with a learned potential, and not DFT (111 atoms): 14 s on one shared H100.", "rev-vdW-DF2 relaxation of a slab, 3 runs (108 to 111 atoms): 33 to 105 s each on 16 vCPUs (AMD EPYC).", "rev-vdW-DF2 single point on a slab, with a search for lower electronic states, 3 runs (108 to 111 atoms): 26 to 446 s each on 16 vCPUs (AMD EPYC).", "r²SCAN+rVV10 single point on a slab, with a search for lower electronic states, 2 runs (108 to 111 atoms): 128 to 269 s each on 16 vCPUs (AMD EPYC).", "optB88-vdW single point on a slab, with a search for lower electronic states, 2 runs (108 to 111 atoms): 47 to 93 s each on 16 vCPUs (AMD EPYC).", "RPBE single point on a slab, with a search for lower electronic states, 2 runs (108 to 111 atoms): 45 to 84 s each on 16 vCPUs (AMD EPYC).", "rev-vdW-DF2 force constants of an adsorbate by finite differences in the DFT code (111 atoms): 410 s on 16 vCPUs (AMD EPYC)."]}